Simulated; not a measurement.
{"material": "amorphous Zr₆₂Nb₃₈ oxide", "family": "optical oxide films and glasses", "design": {"base": "Zr", "second": "Nb", "second_percent": 38, "third": null, "third_percent": 0, "fourth": null, "fourth_percent": 0}, "nominal_atomic_percent": {"Nb": 11.91, "O": 68.65, "Zr": 19.44}, "method": "One cell of this glass, which learned potentials quenched from the melt and DFT then relaxed. One cell's values scatter about the glass's. Springs kept the hot anions from pairing. So fast a quench leaves more disorder than a real glass has, and the composition may really crystallise or unmix. VASP then calculated the cells in r²SCAN+rVV10 at one k-point, without spin. A cell counts as relaxed if no force is over 0.15 eV/Å. A learned potential proposes how the ions follow a strain or a field, and directions in which it slides are pinned. That can leave one cell's modulus a fifth too high. The moduli are Voigt's averages, an upper bound. Neighbours are counted within 1.32 times the cation's usual distance to its three nearest anions, and their means are over the cations. The mean bond length averages each kind of bond's median. The formation energy is from the elements' crystals and molecules, whose runs had their own cutoff and k-meshes, with no correction. The electrons' responses are plain r²SCAN's. The spectrum is of independent electrons on a finer mesh, with the empty bands raised by HSE06's shift. Tauc's line is fitted where α is 30,000 to 200,000 per cm, and no gap is given where it ends well below the cells' lowest transitions. The index is at 633 nm, from ε∞ in a finite field, with that spectrum's dispersion.", "check_against_measurements": {"summary": "Against measurements on dense films and bulk glasses of oxides and oxynitrides, this method's mean error, and its root-mean-square error in a change, were: density 1% low and 5% (45 cases); Young's modulus 18% low and 21% (29 cases); index 1% high and 3% (34 cases); dielectric constant κ 3% low and 37% (76 cases); Tauc gap 13% low and 23% (31 cases, and 1 with no value). Over amorphous materials of all sorts, they were 1% high and 2% for 50 bond lengths, and 1% high and 13% for 53 coordination numbers. No formation energy or thermal conductivity was compared.", "properties": {"density": {"bar": "met", "least_change_taken_as_resolved": "12%"}, "Young's modulus": {"bar": "missed, with an error in a change of 21% (23% among films), against a bar of 11% and 64% for predicting no change", "least_change_taken_as_resolved": "26%"}, "refractive index": {"bar": "missed, with an error in a change of 4.1% among films, against a bar of 3.5% and 19% for predicting no change", "least_change_taken_as_resolved": "7%"}, "dielectric constant κ": {"bar": "missed, with an error in a change of 37% (45% among films), against a bar of 15% and 90% for predicting no change", "least_change_taken_as_resolved": "57%"}, "Tauc gap": {"bar": "missed, with an error in a change of 23%, against a bar of 9% and 39% for predicting no change", "least_change_taken_as_resolved": "26%"}, "mean bond length": {"bar": "missed, with an error in a change of 2.7% among films, against a bar of 2% and 22% for predicting no change", "least_change_taken_as_resolved": "4%"}, "mean coordination number": {"bar": "missed, with an error in a change of 13% (15% among films), against a bar of 10% and 69% for predicting no change", "least_change_taken_as_resolved": "17%"}}}, "known_limit": "In the comparison with measurements, five of nine films with much La or Zr had a calculated κ of 1.6 to 1.8 times the measured one, though two of LaLuO₃ had a third too little. So a rise in κ that comes from adding either may not be real.", "atoms_in_the_cell": {"Nb": 12, "O": 68, "Zr": 19}, "density_g_per_cm3": 5.417, "youngs_modulus_gpa": 134.527, "mean_coordination": 6.484, "mean_bond_length_angstrom": 2.096, "formation_energy_ev_per_atom": -3.338, "static_dielectric_constant": 24.14, "refractive_index": 2.266, "tauc_gap_ev": 4.317, "bulk_modulus_gpa": 136.864, "shear_modulus_gpa": 50.34, "electronic_dielectric_constant": 4.916, "hse06_gap_between_levels_at_gamma_ev": 4.313, "failures": [], "structure_from_the_learned_potential": {"cubic_cell_side_angstrom": 10.627, "positions_angstrom": {"Nb": [[7.934, 8.235, 8.065], [7.679, 5.521, 10.177], [2.752, 6.175, 1.21], [5.587, 3.446, 8.078], [6.855, 0.809, 5.784], [8.017, 1.424, 1.089], [7.312, 5.559, 6.595], [2.62, 5.729, 5.123], [9.859, 10.416, 6.859], [4.802, 3.37, 4.465], [0.818, 3.354, 6.154], [1.465, 9.856, 1.423]], "O": [[2.56, 3.641, 4.83], [0.353, 10.096, 5.378], [8.708, 6.049, 5.294], [3.756, 7.928, 8.649], [6.02, 3.934, 3.028], [5.668, 10.224, 2.801], [6.09, 3.989, 9.888], [1.296, 3.424, 1.93], [4.409, 5.215, 4.633], [3.97, 7.694, 1.56], [4.148, 8.43, 4.743], [7.535, 10.358, 0.087], [6.669, 6.895, 9.325], [6.305, 1.856, 4.46], [4.16, 6.137, 10.326], [8.853, 8.597, 9.542], [1.82, 5.263, 10.3], [9.42, 8.4, 6.748], [7.96, 10.284, 7.622], [2.327, 6.43, 3.371], [8.468, 0.01, 5.131], [2.042, 8.666, 0.056], [0.972, 8.74, 3.129], [6.038, 9.072, 8.519], [10.085, 4.275, 7.163], [8.716, 6.385, 7.912], [4.888, 10.161, 10.565], [1.159, 7.476, 5.371], [1.804, 5.038, 6.947], [0.764, 6.336, 1.549], [3.966, 2.45, 0.4], [5.332, 10.411, 6.307], [2.707, 0.761, 4.993], [9.18, 8.135, 2.992], [9.299, 4.5, 9.96], [2.245, 0.812, 0.78], [2.64, 0.408, 8.768], [9.976, 1.707, 7.069], [0.553, 5.194, 4.939], [3.959, 2.273, 3.092], [1.975, 2.33, 7.265], [10.275, 9.74, 1.03], [9.17, 2.795, 1.424], [0.511, 2.733, 9.722], [6.246, 1.937, 1.336], [1.161, 7.178, 8.238], [4.642, 2.675, 6.273], [0.205, 10.054, 8.352], [6.504, 8.142, 1.183], [6.937, 5.19, 1.25], [4.868, 1.588, 8.598], [6.574, 6.976, 3.626], [7.562, 4.204, 8.023], [6.95, 1.937, 7.286], [6.85, 4.34, 5.23], [3.502, 6.688, 6.567], [6.569, 7.385, 6.587], [9.462, 5.204, 2.695], [2.863, 9.491, 6.766], [0.648, 0.6, 2.888], [3.639, 3.845, 8.721], [3.098, 9.98, 2.68], [5.385, 5.128, 7.307], [3.649, 4.793, 1.933], [8.779, 6.702, 0.452], [0.26, 2.478, 4.651], [8.36, 0.154, 2.432], [8.025, 1.84, 9.692]], "Zr": [[6.486, 0.388, 9.081], [1.812, 2.179, 3.352], [9.4, 2.914, 8.65], [2.944, 5.82, 8.575], [4.422, 0.639, 1.583], [9.804, 10.007, 3.582], [10.541, 6.412, 6.745], [10.562, 4.444, 1.004], [2.31, 9.41, 4.631], [1.923, 9.041, 8.684], [5.236, 3.841, 1.122], [0.128, 6.712, 3.456], [5.274, 8.339, 2.986], [2.487, 2.24, 9.631], [7.534, 5.326, 3.442], [4.702, 8.312, 6.781], [8.47, 8.667, 0.979], [3.461, 0.939, 6.886], [5.132, 8.049, 10.32]]}}, "structure_relaxed_by_dft": {"cubic_cell_side_angstrom": 10.646, "positions_angstrom": {"Nb": [[7.932, 8.247, 8.077], [7.694, 5.539, 10.189], [2.76, 6.18, 1.238], [5.585, 3.462, 8.105], [6.866, 0.822, 5.795], [8.031, 1.437, 1.096], [7.34, 5.559, 6.598], [2.621, 5.739, 5.14], [9.87, 10.433, 6.87], [4.793, 3.378, 4.475], [0.817, 3.354, 6.18], [1.475, 9.882, 1.434]], "O": [[2.567, 3.65, 4.846], [0.358, 10.117, 5.397], [8.738, 6.066, 5.311], [3.769, 7.94, 8.659], [6.022, 3.942, 3.037], [5.682, 10.235, 2.803], [6.098, 4.024, 9.904], [1.288, 3.43, 1.952], [4.411, 5.231, 4.629], [3.972, 7.709, 1.577], [4.164, 8.447, 4.75], [7.578, 10.388, 0.091], [6.66, 6.899, 9.337], [6.309, 1.867, 4.47], [4.141, 6.162, 10.352], [8.835, 8.599, 9.566], [1.821, 5.239, 10.333], [9.432, 8.418, 6.77], [7.972, 10.309, 7.636], [2.34, 6.45, 3.383], [8.495, 0.034, 5.15], [2.061, 8.703, 0.055], [0.975, 8.754, 3.133], [6.048, 9.095, 8.541], [10.103, 4.292, 7.178], [8.713, 6.392, 7.927], [4.918, 10.193, 10.588], [1.177, 7.482, 5.387], [1.804, 5.044, 6.965], [0.78, 6.35, 1.542], [3.971, 2.468, 0.398], [5.352, 10.427, 6.32], [2.713, 0.756, 5.007], [9.194, 8.148, 2.995], [9.308, 4.524, 9.954], [2.237, 0.825, 0.77], [2.648, 0.403, 8.786], [10.005, 1.718, 7.091], [0.56, 5.199, 4.952], [3.965, 2.266, 3.101], [1.991, 2.338, 7.284], [10.299, 9.745, 1.048], [9.182, 2.817, 1.39], [0.507, 2.764, 9.756], [6.249, 1.944, 1.326], [1.161, 7.19, 8.26], [4.642, 2.674, 6.274], [0.206, 10.057, 8.357], [6.509, 8.153, 1.177], [6.96, 5.189, 1.256], [4.858, 1.597, 8.607], [6.588, 6.964, 3.641], [7.582, 4.196, 8.022], [6.944, 1.938, 7.314], [6.894, 4.338, 5.226], [3.52, 6.687, 6.587], [6.581, 7.394, 6.61], [9.504, 5.219, 2.689], [2.872, 9.504, 6.776], [0.657, 0.596, 2.904], [3.66, 3.873, 8.733], [3.099, 10.013, 2.684], [5.417, 5.105, 7.255], [3.65, 4.786, 1.947], [8.791, 6.718, 0.454], [0.257, 2.481, 4.671], [8.39, 0.17, 2.439], [8.03, 1.848, 9.713]], "Zr": [[6.493, 0.393, 9.11], [1.813, 2.185, 3.371], [9.397, 2.926, 8.66], [2.919, 5.84, 8.599], [4.435, 0.647, 1.597], [9.821, 10.026, 3.591], [10.556, 6.429, 6.756], [10.607, 4.452, 0.962], [2.312, 9.421, 4.643], [1.937, 9.064, 8.693], [5.251, 3.852, 1.129], [0.133, 6.717, 3.449], [5.297, 8.335, 2.993], [2.49, 2.243, 9.656], [7.566, 5.317, 3.428], [4.714, 8.321, 6.785], [8.484, 8.685, 0.99], [3.473, 0.938, 6.896], [5.125, 8.073, 10.339]]}}, "run_times": ["melt and quench on the learned potential PET-MAD-S 1.6 (99 atoms): 7,568 s on 4 vCPUs (AMD EPYC).", "r²SCAN+rVV10 relaxation in VASP, 6 runs (99 to 102 atoms): 225 to 1,667 s each on 16 vCPUs (AMD EPYC, Intel Xeon).", "r²SCAN response to a field in VASP, 4 runs (99 to 102 atoms): 1,734 to 5,115 s each on 16 vCPUs (AMD EPYC, Intel Xeon).", "r²SCAN+rVV10 force constants in VASP, 4 runs (99 to 102 atoms): 454 to 803 s each on 16 vCPUs (AMD EPYC).", "r²SCAN+rVV10 elastic constants in VASP, 6 runs (99 to 102 atoms): 797 to 1,280 s each on 16 vCPUs (AMD EPYC, Intel Xeon).", "HSE06 levels in VASP, 4 runs (99 to 102 atoms): 260 to 459 s each on 16 vCPUs (AMD EPYC, Intel Xeon).", "r²SCAN optical spectrum in VASP, 4 runs (99 to 102 atoms): 597 to 1,037 s each on 16 vCPUs (AMD EPYC, Intel Xeon).", "melt and quench on the learned potential PET-MAD-S 1.6 (with VASP's single points, to correct its pressure), 5 runs (99 to 102 atoms): 5,696 to 11,349 s each on 4 vCPUs (AMD EPYC).", "r²SCAN response to a field in VASP (again, by damped steps, as the Born charges had missed their sum rule) (102 atoms): 5,321 s on 16 vCPUs (AMD EPYC)."]}